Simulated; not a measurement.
{"film": "amorphous Ga–Zn oxide (Ga:Zn = 5:1)", "defect": "an oxygen vacancy", "method": "Plane-wave PAW DFT in VASP 6.6.1, with the potentials In_d, Ga_d_GW, Zn, O and H, at 450 eV, in a periodic amorphous cell of about 72 metal atoms, made self-consistent at the one k-point (¼, ¼, ¼). Each run begins with a rough one in PBEsol, which in a charged cell gives a BRMIX warning, as it starts from neutral atoms. Every run is a single point at a structure that r²SCAN relaxed in our DFT code, in a cell that a learned potential had quenched. A defect's structure is a minimum from a search about one site. It needn't be the lowest there, nor its charge the stable one. The cell has one defect for about 100 O, and a uniform background cancels any charge. Its O are matched to the perfect film's by the least movement, which also names any vacant site, and a distance from the defect is from the nearest of that site and its H. r²SCAN and LAK are meta-GGAs, and HSE06 is a screened hybrid. A hyperfine coupling, as ESR or ENDOR sees it, is between the cell's one unpaired electron and a nucleus, with the atoms at rest, scalar relativity and no spin–orbit coupling. It has an isotropic (Fermi contact) part and a dipolar one, and its principal values include both. The core's polarisation is included for O, and left out for the metals. The nuclear g-factors are 5.586 for ¹H, −0.758 for ¹⁷O, 1.231 for ¹¹⁵In, 1.344 for ⁶⁹Ga and 0.350 for ⁶⁷Zn, from PySCF's table. An atom's spin is that within its own sphere, so the atoms' spins add up to less than one, and H's small sphere holds only about 37% of a neutral H atom's. The spread is the share of the atoms over which the spin lies, by the participation ratio of their spins' sizes. The pattern's standard deviation is that in field of all the ESR lines together, resolved splittings included, from the couplings of all the cell's In, Ga and H, taken as those isotopes, over all directions, at a g of 2 and in a much greater field. It isn't one line's width, and where one nucleus gives most of it, ESR may see separate lines. In, Ga and Zn count as bonded to O within 2.65, 2.35 and 2.5 Å, and to H within 2.45, 2.2 and 2.25, and H to O within 1.3.", "film's_making": "The film is modelled by 8 cubic, periodic and stoichiometric cells of 174 atoms, with no surface and no hydrogen of their own. A learned potential cooled each from a melt, at 10 K/ps from 1,900 to 700 K, at no pressure. r²SCAN relaxed the cells to zero pressure, though a cube keeps a shear stress of about 1 GPa, and aged them: it put a vacancy (neutral, and +2) or a proton at each O, or a hydride beside each metal atom, relaxed, undid that and relaxed again, and kept any form that was over 0.04 eV lower with no O–O or metal–metal bond. A wider search can still find lower ones. A sputtered or ALD film isn't made so, and its structure may differ.", "known_errors": "Such a form is almost never the stable one, and many sites have none. Of about 2,100, 99% lay over the mean of the two neighbouring charges in HSE06, and a neutral H atom by 1.7 to 3.2 eV. In eight small radicals in r²SCAN, each element's largest principal values were on average within 3% of those of PySCF with all electrons. In another, whose spin lies in a p orbital of O, r²SCAN's isotropic part there was 50% too large, and HSE06's 4%. At a Zn with spin in its d shell, the core's term that is left out can exceed the isotropic coupling. In six defects' cells in r²SCAN, four k-points moved the largest isotropic coupling by at most 3%, though in three the gap closed, so a larger cell, which wasn't tried, might not hold the electron so. LAK's and HSE06's values are at r²SCAN's structure, and would differ at their own. No second code has repeated a film.", "lab_check": "Against the largest principal values at ten nuclei, of interstitial Zn in ZnSe, H in CaF₂, muonium in MgO and the radicals ZnH, GaO and InO, HSE06's median miss was 5%, with eight within 30%, which passes our bars of 15% and three quarters. r²SCAN's was 5%, and LAK's 6%. But the only Ga and In among them, in GaO and InO, were 46 and 68% too small in HSE06, 30 and 44% in r²SCAN, and 10 and 12% in LAK. We found no measured coupling of a vacancy, or in a film.", "series": "Hyperfine couplings: oxygen vacancies in amorphous Ga–Zn oxide (Ga:Zn = 5:1)", "cell": {"name": "cell 7, site 72", "atoms_with_no_defect": "Ga60 Zn12 O102", "side_Å": 12.86, "film's_density_g/cm³": 5.2}, "charge": "+1", "metals_about_the_vacant_site_in_the_perfect_film": "Ga3", "atoms_within_4_Å_of_the_defect_or_described_below,_by_their_numbers_in_this_cell,_xyz_in_Å": "the vacant site: 0.00 0.00 0.00; Ga 14: 1.63 0.02 -0.19; O 167: -1.48 1.57 0.35; Ga 39: -0.88 -1.91 0.96; O 149: 0.09 -2.29 -0.53; Ga 28: -1.49 1.39 -1.47; O 127: -0.45 -1.02 2.54; O 74: 2.27 -0.54 1.51; O 161: -2.50 -1.08 0.70; Ga 0: -0.54 2.12 1.86; O 163: 2.23 1.76 -0.52; O 171: 2.57 -1.07 -1.33; O 138: 1.08 1.59 2.42; O 99: -0.10 2.07 -2.40; O 84: -2.36 -0.06 -2.18; Ga 23: -2.92 0.61 1.36; Ga 37: 1.17 -0.19 3.07; O 140: 0.43 -0.80 -3.17; Ga 17: 1.24 2.93 -1.53; Ga 41: 1.58 -2.18 -2.47; O 153: -1.97 1.27 2.87; Zn 62: -1.42 -1.33 -3.32; Ga 53: -0.31 -3.92 -1.24; Ga 48: 4.03 -0.23 1.95; Ga 51: 4.09 -0.83 -2.48", "about_this_form": ["In r²SCAN this form's highest filled level lies over the conduction edge or within 0.6 eV of it, so in a larger cell the band may take its electrons."], "electrons": "one more than O²⁻, OH⁻, H⁻ and H₂ need", "spin's_spread": {"r²SCAN": 0.027, "LAK": 0.027, "HSE06": 0.022}, "atom_with_the_most_spin_in_its_sphere": {"r²SCAN": "Ga 14", "LAK": "Ga 14", "HSE06": "Ga 14"}, "nuclei,_which_are_any_H_and_the_atoms_with_the_most_spin_or_contact_density": [{"nucleus": "⁶⁹Ga of atom 14", "neighbours": "O at 1.84, 1.88 and 1.89 Å; nearest metal Ga at 3.17 Å", "from_the_defect_Å": 1.64, "in_the_perfect_film": "O at 1.81, 1.83, 1.84 and 1.86 Å; nearest metal Ga at 3.14 Å", "moved_from_there_Å": 0.2, "spin_in_s,_p_and_d": {"r²SCAN": "0.148 0.118 0.002", "LAK": "0.155 0.118 0.000", "HSE06": "0.157 0.123 0.005"}, "isotropic_coupling_MHz": {"r²SCAN": 2916, "LAK": 3079, "HSE06": 3054}, "principal_values_MHz": {"r²SCAN": [2843, 2844, 3061], "LAK": [3000, 3001, 3236], "HSE06": [2977, 2978, 3208]}}, {"nucleus": "¹⁷O of atom 163", "neighbours_(and_how_many_O_each_metal_has)": "Ga at 1.83 Å (4 O), Ga at 1.88 Å (3 O), Zn at 2.09 Å (4 O)", "from_the_defect_Å": 2.89, "in_the_perfect_film": "Ga at 1.84 Å (4 O), Ga at 1.84 Å (4 O), Zn at 2.11 Å (4 O)", "moved_from_there_Å": 0.07, "spin_in_s,_p_and_d": {"r²SCAN": "0.007 0.052 0.000", "LAK": "0.007 0.057 0.000", "HSE06": "0.008 0.052 0.000"}, "isotropic_coupling_MHz": {"r²SCAN": -65.1, "LAK": -66.3, "HSE06": -67.5}, "principal_values_MHz": {"r²SCAN": [-54.2, -54.6, -86.5], "LAK": [-55.5, -55.6, -87.7], "HSE06": [-56.2, -56.8, -89.6]}}, {"nucleus": "¹⁷O of atom 74", "neighbours_(and_how_many_O_each_metal_has)": "Ga at 1.84 Å (4 O), Ga at 1.89 Å (3 O), Ga at 1.94 Å (5 O)", "from_the_defect_Å": 2.78, "in_the_perfect_film": "Ga at 1.83 Å (4 O), Ga at 1.86 Å (4 O), Ga at 1.96 Å (5 O)", "moved_from_there_Å": 0.09, "spin_in_s,_p_and_d": {"r²SCAN": "0.008 0.028 0.000", "LAK": "0.007 0.031 0.000", "HSE06": "0.008 0.029 0.000"}, "isotropic_coupling_MHz": {"r²SCAN": -70.6, "LAK": -71.0, "HSE06": -73.7}, "principal_values_MHz": {"r²SCAN": [-64.4, -64.7, -82.7], "LAK": [-64.9, -65.0, -83.1], "HSE06": [-67.2, -67.7, -86.3]}}, {"nucleus": "⁶⁹Ga of atom 53", "neighbours": "O at 1.82, 1.85, 1.87 and 1.87 Å; nearest metal Ga at 2.79 Å", "from_the_defect_Å": 4.12, "in_the_perfect_film": "O at 1.80, 1.84, 1.85 and 1.89 Å; nearest metal Ga at 2.75 Å", "moved_from_there_Å": 0.2, "spin_in_s,_p_and_d": {"r²SCAN": "0.007 0.004 0.001", "LAK": "0.007 0.005 0.001", "HSE06": "0.007 0.004 0.001"}, "isotropic_coupling_MHz": {"r²SCAN": 146, "LAK": 144, "HSE06": 131}, "principal_values_MHz": {"r²SCAN": [143, 143, 152], "LAK": [140, 140, 151], "HSE06": [128, 128, 137]}}, {"nucleus": "⁶⁹Ga of atom 48", "neighbours": "O at 1.79, 1.84, 1.87 and 1.87 Å; nearest metal Zn at 3.02 Å", "from_the_defect_Å": 4.48, "in_the_perfect_film": "O at 1.79, 1.83, 1.86 and 1.86 Å; nearest metal Zn at 3.00 Å", "moved_from_there_Å": 0.09, "spin_in_s,_p_and_d": {"r²SCAN": "0.005 0.003 0.001", "LAK": "0.005 0.003 0.001", "HSE06": "0.004 0.003 0.001"}, "isotropic_coupling_MHz": {"r²SCAN": 97, "LAK": 90, "HSE06": 86}, "principal_values_MHz": {"r²SCAN": [95, 95, 102], "LAK": [87, 88, 96], "HSE06": [83, 83, 91]}}, {"nucleus": "⁶⁹Ga of atom 51", "neighbours": "O at 1.88, 1.88, 1.92, 1.93 and 2.14 Å; nearest metal Ga at 2.85 Å", "from_the_defect_Å": 4.86, "in_the_perfect_film": "O at 1.87, 1.89, 1.91, 1.92 and 2.14 Å; nearest metal Ga at 2.93 Å", "moved_from_there_Å": 0.04, "spin_in_s,_p_and_d": {"r²SCAN": "0.004 0.001 0.001", "LAK": "0.003 0.001 0.001", "HSE06": "0.003 0.001 0.001"}, "isotropic_coupling_MHz": {"r²SCAN": 77.9, "LAK": 68.5, "HSE06": 66.1}, "principal_values_MHz": {"r²SCAN": [76.5, 76.7, 80.4], "LAK": [67.0, 67.2, 71.3], "HSE06": [64.6, 64.8, 68.8]}}], "ESR_pattern's_standard_deviation_mT": {"whole": {"r²SCAN": 116.9, "LAK": 123.3, "HSE06": 122.3}, "without_the_nucleus_that_adds_most": {"r²SCAN": 8.8, "LAK": 8.0, "HSE06": 7.4}}, "run_times": ["r²SCAN single point with spin, and hyperfine couplings, in VASP (173 atoms): 1,644 s on 16 vCPUs (AMD EPYC).", "LAK single point with spin, and hyperfine couplings, in VASP (173 atoms): 2,100 s on 16 vCPUs (Intel Xeon).", "HSE06 single point with spin, and hyperfine couplings, in VASP (173 atoms): 3,605 s on 32 vCPUs (Intel Xeon)."]}